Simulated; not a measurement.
{"formula": "ZrSe1.125S1.875", "space_group": "P2_1/m", "property": "random alloy", "of": {"alloy": "Zr(Se1-xSx)3", "x": 0.625}, "method": {"name": "r²SCAN+rVV10 on a special quasirandom cell of 96 atoms, at 0 K and without the entropy of mixing; the gap is HSE06's without spin–orbit coupling, self-consistent on one k-point, plus what a dense mesh adds in the end members, and with degenerate band edges averaged", "program": "The DFT code, and icet 4.0 for the arrangement", "known_error": "In our tests on 150 semiconductors to which it gave 1 to 4 eV, HSE06 missed the measured gap by 0.3 eV on average, and was up to about 1 eV too narrow in ionic ones; in 15 alloys, mostly of tetrahedral semiconductors, its bowing was 0.2 eV off on average."}, "notes": ["The distances are means over each shared site's 1 or 4 nearest atoms.", "Se is spread evenly over 3 kinds of site, though real atoms may prefer one.", "Coordinates of k are in the reciprocal axes of the conventional cell."], "values": {"band_gap_eV": 1.68, "band_gap_with_spin_orbit_eV": 1.65, "gap_type": "indirect", "valence_top_at": "near k = (0.1, 0, −0.01)", "conduction_bottom_at": "zone-boundary point k = (0, 0, 0.5)", "least_direct_gap_eV": 1.76, "gaps_to_the_conduction_edge_at_other_points_eV": {"zone-boundary point k = (0.5, 0, 0)": 1.79, "zone-boundary point k = (0.5, 0, −0.5)": 1.83}, "bowing_at_this_x_eV": 0.34, "end_members_gaps_in_this_structure_eV": {"ZrSe3": 1.04, "ZrS3": 2.04}, "mixing_energy_meV_per_atom": 9.7, "interaction_parameter_eV_per_shared_site": 0.055, "formation_energy_eV_per_atom": -1.356, "density_g_per_cm3": 4.49, "volume_Å3_per_atom": 22.2, "volume_above_vegards_law_percent": 0.6, "mean_nearest_neighbour_distances_Å": {"Zr–Se": 2.77, "Zr–S": 2.69, "Se–Se": 2.34, "Se–S": 2.22, "S–S": 2.07}}, "structure": {"cell": {"a": 5.253, "b": 3.682, "c": 9.262, "beta": 97.48}, "sites": [["Zr", "2e", 0.2149, 0.25, 0.3456], [{"Se": 0.375, "S": 0.625}, "2e", 0.0339, 0.25, 0.826], [{"Se": 0.375, "S": 0.625}, "2e", 0.6215, 0.25, 0.8297], [{"Se": 0.375, "S": 0.625}, "2e", 0.7373, 0.25, 0.4461]], "relaxed_in": "r²SCAN+rVV10", "starting_structure": "one between the relaxed ZrSe3 and ZrS3, both begun in the structure of ZrSe3, which is a measured one from the Crystallography Open Database"}, "ground_state": {"method": "r²SCAN+rVV10", "program": "dft", "energy_above_hull_meV_per_atom": 26}, "notes_on_the_results": {"notes": ["The gap with spin–orbit coupling is HSE06's, less the 0.03 eV that the coupling takes from r²SCAN+rVV10's gap in this cell.", "The bowing is of the gap from near k = (0.1, 0, −0.01) to zone-boundary point k = (0, 0, 0.5), which is 1.30 eV in ZrSe3 and 2.04 in ZrS3.", "Among measured and predicted phases the hull is of ZrSeS2 (P2_1/m) and ZrSe2S (P2_1/m), and lies 16 meV per atom below the end members in this structure, from which the mixing energy is taken.", "The structure is the supercell's average, in ZrSe3's symmetry, and the atoms lie up to 0.17 Å from its sites. A learned potential took the relaxation's first steps, and DFT finished it.", "The formation energy is relative to ω-Zr (lower in r²SCAN+rVV10 than its usual form), orthorhombic S₈ and trigonal Se."]}, "run_times": {"this_property": ["r²SCAN+rVV10 single point, 2 runs (8 atoms): 15 s (48 k-points, spin-polarised) and 30 s (256 k-points) on 4 vCPUs (Intel Xeon).", "r²SCAN+rVV10 relaxation, 2 runs (8 atoms): 8 s (210 k-points, 4 steps) and 18 s (96 k-points, 8 steps) on 16 vCPUs.", "r²SCAN+rVV10 single point with band energies (8 atoms, 120 k-points, bands at 191 k-points): 10 s on 16 vCPUs (Intel Xeon).", "r²SCAN+rVV10 single point with band energies, 3 runs (8 atoms, 120 k-points): from 14 s (bands at 11 k-points) to 23 s (bands at 29 k-points) on 4 vCPUs (Intel Xeon), summing to 54 s.", "The learned potential PET-MAD, first guess at the structure, which DFT may not use (8 atoms): 13 s on 4 vCPUs (Intel Xeon).", "r²SCAN+rVV10 single point, 4 runs (8 atoms): from 15 s to 24 s (both of those: 96 k-points) on 4 vCPUs (Intel Xeon), summing to 81 s.", "r²SCAN+rVV10 relaxation, 3 runs (8 atoms): from 11 s (60 k-points, 4 steps) to 20 s (60 k-points, 8 steps) on 4 vCPUs (Intel Xeon), summing to 47 s.", "r²SCAN+rVV10 relaxation, 2 runs: 5 s (8 atoms, 210 k-points, 3 steps) and 5.8 min (96 atoms, 2×2×2 k-mesh, 7 steps) on 16 vCPUs.", "r²SCAN+rVV10 single point with band energies, 2 runs: 3 s (8 atoms, 60 k-points, bands at 125 k-points) and 38 s (96 atoms, 1 k-point, bands at 4 k-points) on 16 vCPUs.", "r²SCAN+rVV10 single point with band energies, 4 runs (8 atoms): from 7 s (60 k-points, bands at 10 k-points) to 14 s (60 k-points, bands at 38 k-points) on 4 vCPUs (Intel Xeon), summing to 41 s.", "The learned potential PET-MAD, relaxations of the shaken end members, with the choice of their supercell (96 atoms): 33 s on 4 vCPUs (Intel Xeon).", "HSE06 single point with band energies, 4 runs (8 atoms, bands at 4 k-points): from 10 s (96 k-points) to 54 s (80 k-points) on 16 vCPUs, summing to 98 s.", "icet and the learned potential PET-MAD, search for a special quasirandom structure, and its relaxation to start DFT from (96 atoms): 78 s on 4 vCPUs (AMD EPYC).", "r²SCAN+rVV10+SOC single point with band energies, 2 runs (8 atoms, 12 k-points, bands at 4 k-points): 17 to 27 s each on 4 vCPUs (Intel Xeon).", "r²SCAN+rVV10+SOC single point with band energies (96 atoms, 1 k-point, bands at 2 k-points): 3.4 min on 16 vCPUs (Intel Xeon).", "HSE06 single point with unfolded bands (96 atoms, 1 k-point, bands at 4 k-points): 16 min on 32 vCPUs (AMD EPYC).", "Together these used 12 vCPU-hours.", "Its runs, timed or not, include those on its pure end members."]}}